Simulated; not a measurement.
{"formula": "Cu2FeSnS4", "space_group": "P-42m", "property": "electronic permittivity and Born charges", "method": {"name": "HSE06 perturbation theory, with the ions held, on the structure from r²SCAN, in its magnetic order", "program": "dft", "known_error": "In our tests of HSE06 on 15 magnetic insulators, beside four in which it gave no value or didn't finish, the electronic permittivity was typically 6% from the measured one, and no crystal's mean error was much over 10%, except in two compounds of Eu, whose values were 20 and 51% too high."}, "notes": ["HSE06, or a U, can also open a gap in a crystal that is really a metal, and an insulator's response then doesn't apply to it.", "The structure's stability wasn't tested in HSE06.", "The remaining notes are on the crystal's structure and ground state.", "r²SCAN can give a metal moments that are too large, or that the real one lacks, and can choose the wrong order."], "caution": "Some of these results are doubtful; see the notes after them.", "structure": {"cell": {"a": 5.442, "c": 5.313}, "sites": [["Cu", "2e", 0.5, 0, 0], ["Fe", "1b", 0.5, 0.5, 0.5], ["Sn", "1c", 0, 0, 0.5], ["S", "4n", 0.2613, 0.2613, 0.2358]], "relaxed_in": "r²SCAN", "starting_structure": "a calculated one from the Materials Project"}, "values": {"electronic_permittivity": null, "refractive_index": null, "principal_refractive_indices": null, "birefringence": null, "reflectance_below_the_gap": null, "electronic_polarisability_Å3_per_formula_unit": null, "electronic_permittivity_tensor": null, "born_charges_e": null}, "ground_state": {"method": "r²SCAN", "program": "dft", "energy_above_hull_meV_per_atom": 19, "magnetic_order": "antiferromagnetic"}, "notes_on_the_results": {"notes": ["The numbers that follow are only as calculated, and are too unsure to count as results. The response to a field didn't converge with the k-points of our usual mesh, and a run on a finer one gave no result.", "Electronic permittivity ε∞, with the ions held: 7.37 in the plane of a and b and 7.27 along c, with a mean of 7.34. Well below the gap and above the vibrations, the mean gives a refractive index of 2.709, and the birefringence is 0.019, with the lower index for a field along c.", "Born charges in e, as means over directions: Cu +0.74, Fe +1.66, Sn +3.14, S −1.57 (principal values −2.19, −1.43 and −1.09).", "The crystal has no gap in r²SCAN, and a separate run found one of 1.03 eV in HSE06. That gap is without spin–orbit coupling, which could narrow or close it.", "Where the gap without exact exchange is narrow or closed, as it is here, HSE06's electronic permittivity can be far off.", "The remaining notes are on the crystal's structure and ground state.", "The ground state's bands, in r²SCAN, touch or overlap only slightly, and that functional can close a real gap."]}, "run_times": {"this_property": ["HSE06 single point (16 atoms, 24 k-points, spin-polarised): 54 s on 16 vCPUs (AMD EPYC).", "HSE06 DFPT permittivity and Born charges with their ground state (16 atoms, 24 k-points, spin-polarised): 39 min on 32 vCPUs (AMD EPYC).", "PBEsol+U single point, 5 runs (16 atoms, spin-polarised): from 16 s (16 k-points, light settings) to 60 s (175 k-points) on 4 vCPUs (AMD EPYC), summing to 2.6 min.", "PBEsol+U search for the lowest filling of the orbitals, 2 runs (16 atoms, 8 k-points, spin-polarised, light settings): 12 to 58 s each on 4 vCPUs (AMD EPYC).", "PBEsol+U single point with band energies (16 atoms, 175 k-points, bands at 67 k-points, spin-polarised): 34 s on 16 vCPUs (AMD EPYC).", "PBEsol+U single point with band energies, 2 runs (16 atoms, 175 k-points, spin-polarised): 59 s (bands at 6 k-points) and 65 s (bands at 12 k-points) on 4 vCPUs (AMD EPYC).", "HSE06 DFPT permittivity and Born charges with their ground state, unfinished (16 atoms, 175 k-points, spin-polarised): 10 h on 32 vCPUs (AMD EPYC).", "Together these used 341 vCPU-hours."]}}